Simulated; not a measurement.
{"formula": "Ca3Si9B36C", "space_group": "R3m", "property": "vacancy", "of": {"defect": "B vacancy", "site": ["B", "9b", 0.2366, 0.7634, 0.4367], "charge": 0}, "method": {"name": "r²SCAN supercell, relaxed in a fixed cell", "program": "dft", "known_error": "In 25 pure metals the vacancy's energy was 0.3 eV from the measured one on average and up to 1.1 eV off, and five vacancies other than O's in compounds with a gap were 0.2 to 1.1 eV too low; no alloy or metallic compound was checked, and of magnetic compounds only two oxides, whose O vacancies were 0.3 and 0.9 eV too high."}, "notes": ["It is in a supercell of 98 atoms that repeats every 10.1 Å.", "In the compound the chemical potential of B is at most its element's, and wherever it is lower, the vacancy costs less by as much.", "Only the neutral defect was calculated, though in a crystal with a gap a charged one may cost less.", "An element's sites are numbered in the order in which the structure lists them.", "The remaining notes are on the crystal's structure and ground state.", "The gap in r²SCAN is typically 20 to 30% too narrow, by our tests."], "structure": {"cell": {"a": 10.146, "c": 16.558}, "sites": [["Ca", "9b", 0.1661, 0.8339, 0], ["Si", "3a", 0, 0, 0.0945], ["Si", "3a", 0, 0, 0.2364], ["Si", "3a", 0, 0, 0.7116], ["Si", "9b", 0.1325, 0.8675, 0.2728], ["Si", "9b", 0.1999, 0.8001, 0.7288], ["B", "9b", 0.0858, 0.9142, 0.5632], ["B", "9b", 0.1432, 0.8568, 0.3982], ["B", "9b", 0.1855, 0.8145, 0.6034], ["B", "9b", 0.2366, 0.7634, 0.4367], ["B", "18c", 0.0007, 0.1783, 0.8642], ["B", "18c", 0.0069, 0.2952, 0.5518], ["B", "18c", 0.0393, 0.3631, 0.4505], ["B", "18c", 0.1603, 0.4908, 0.1356], ["C", "3a", 0, 0, 0.6006]], "relaxed_in": "r²SCAN", "starting_structure": "a guess, made by putting other elements into another crystal's structure, and relaxing or resizing it with learned potentials"}, "values": {"formation_energy_with_its_atom_put_in_its_element_eV": 3.35, "the_same_with_no_atom_moved_eV": 3.84, "element_as": "α-rhombohedral B (space group R-3m)", "change_of_net_moment_muB": null}, "ground_state": {"method": "r²SCAN", "program": "dft", "energy_above_hull_meV_per_atom": 0, "magnetic_order": "none"}, "notes_on_the_results": {"notes": ["Of the sites that DFT relaxed, the cheapest is B4. The energy with no atom moved is rough, since it adds the gain by relaxing as found on the relaxation's coarser k-points.", "Relaxing moves the nearest atoms: 5 B by between 0.13 Å inwards and 0.05 Å outwards; 1 Si by 0.13 Å outwards.", "It has no moment in this cell, where both spins share an odd number of electrons equally, though a lone vacancy would have at least one unpaired. The crystal's gap in r²SCAN is 1.87 eV, and the vacancy leaves 1.0 electrons in it, about 0.7 eV above the valence band (from 0.4 to 1.0 eV in this cell), and 1.0 empty states in it, about 0.7 eV above the valence band (from 0.4 to 1.0 eV in this cell).", "The final run's finer k-points raised the vacancy's energy by 0.08 eV, which is included. A learned potential (PET-OMat) gave DFT its first guesses, and found no other low minimum by pushing the atoms around this vacancy. Also relaxed: B7, 0.76 eV higher (its largest move is B's 0.29 Å); B6, 1.14 eV higher (its largest move is B's 0.14 Å); B1, 1.21 eV higher (its largest move is C's 0.49 Å and its highest filled level lies about 0.6 eV above the valence band). Further sites were relaxed only with that potential, which puts B3, B2, B5 and B8 higher, though it can misrank them."]}, "run_times": {"this_property": ["The learned potential PET-OMat, relaxations of a supercell with a vacancy (97 atoms, 8 defect positions): 69 s on 16 vCPUs (AMD EPYC).", "r²SCAN relaxation in a fixed cell, 10 runs (2×2×2 k-mesh): from 17 s (97 atoms, 7 steps) to 42 s (97 atoms, spin-polarised, 6 steps) on 16 vCPUs (AMD EPYC), summing to 4.5 min.", "r²SCAN single point, 16 runs: from 11 s (49 atoms, 50 k-points) to 55 s (97 atoms, 2×2×2 k-mesh, spin-polarised) on 16 vCPUs (AMD EPYC), summing to 8.1 min.", "r²SCAN single point (49 atoms, 16 k-points): 17 s on 4 vCPUs (AMD EPYC).", "Together these used 3.7 vCPU-hours.", "Its runs, timed or not, include those on the perfect crystal, but not any shared ones behind its element's energy."]}}